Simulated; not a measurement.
{"property": "core-level binding energies and their shifts (XPS)", "surface": "Si(100)-(2×1), with one Br on each dimer atom", "species": "MoO2Cl2 (dichlorodioxomolybdenum), after a reaction on the surface. It has become BrCl2MoO2 (with Br from the slab, bonded to the surface's Si). Within the slab 1 Br–Si bond opened.", "structure_from": "r²SCAN+rVV10 in our DFT code relaxed it, after a search with a learned potential. That search was for the whole adsorbate and met this product on the way, so other products may lie lower, and the barrier to it wasn't calculated. In that functional it lies at -0.46 eV from the clean slab and the free adsorbate.", "series": ["Core levels of the products of the adsorption of MoO2Cl2 on Si(100), changing how the surface is ended"], "slab": "The slab was cut from the bulk crystal, with 7 atomic layers and an H-capped back. The lowest 2 layers and their H are held. Here its cell has 56 Si, 16 H, 8 Br, Mo, 2 O and 2 Cl in all, on 1.18 nm², which makes 0.85 of the added species per nm².", "definition": "A binding energy is the energy that takes one electron out of that atom's core shell, with the other electrons relaxed and the nuclei held, as in the main line of an X-ray photoelectron spectrum (XPS). It counts from the clean face's vacuum level, with the substrate's own lines held where they are on the clean face, as spectra are aligned in practice. A measured spectrum counts from the sample's Fermi level, and so lies several eV lower, so it's the distances between the lines here, the substrate's included, that compare with one. A shift is this line less the other, so that a positive one is a higher binding energy. Its initial-state part is the change in the depth of the shell's Kohn–Sham level without a hole, and its final-state part is the rest, which is negative where the hole is better screened. Satellites, multiplets and vibrations are left out.", "method": "Plane-wave PAW DFT in VASP 6.6.1, in r²SCAN, HSE06 and PBEsol, all on that one structure, with a cutoff of 450 eV, real-space projectors, Gaussian smearing of 0.05 eV, a shifted 2×2 mesh, and the Coulomb kernel cut off across the vacuum. The PAW files are Si_GW, H, Br_GW, Mo_sv, O and Cl_GW. Each energy is the difference of two self-consistent total energies, with and without the hole (ΔSCF). The hole is spherical and has no spin, and the rest of the core is frozen. The runs have no spin. The electron leaves the slab. Our own classical correction turns the thin slab, with a hole in every cell, into a thick solid with one hole. It treats the hole as a charge in a layered dielectric (after Komsa and Pasquarello, Phys. Rev. Lett. 110, 095505, 2013), whose permittivity is the slab's own answer to a field in r²SCAN. With a hole the bands' fillings are held, with few or no empty bands, so VASP's warnings of too few bands and of their order are expected. The energy is minimised until a step gains under 3 meV, or for at most 16 steps (twice, if those still gain over 30), in PBEsol from the ground state's orbitals, and then in each other functional from the last one's. That aims at the state which grows out of the ground state, though where the hole pulls an empty level down, electrons can drift into it. HSE06 took one point of that mesh, plus r²SCAN's change from there to the whole mesh. Charges are Bader's, from critic2, and count the hole's own. They're only a rough guide to a shift, since a hole makes its atom's basin swell, and the border between two atoms of one element moves easily. So a species' gain of Bader electrons overstates what the hole draws from the slab, most of all where its atom is bonded to the surface. A bond here is a distance within about 0.4 Å of the sum of two covalent radii.", "scale": "", "known_errors": "Our lab check was on bare and ended faces of Si, Ge, diamond and SiC, small organic molecules on Si and Ge, and bare III–V faces. r²SCAN missed 31 measured shifts between two lines of one element in one sample by 0.12 eV on average, or 25% of their mean size (HSE06 by 0.12 eV and PBEsol by 0.14 eV), and by 0.6 at most, and had the right sign in 24 of the 25 of 0.2 eV or more. It missed 6 distances between lines of unlike elements by 0.17 eV on average, or 0.06% (HSE06 by 0.16 eV and PBEsol by 0.24 eV), and by 0.3 at most. In a change of those from one species or surface to another it missed by 0.23 eV, or 25% of the changes' mean size. That met our own marks. It had no case like this one, with such a species on this sort of substrate, so these values' errors may be larger. A transition metal's own line in a compound is less sure: r²SCAN missed 6 measured shifts of Ti, Cr, Fe and Co between gases by 0.45 eV on average, or 18% (HSE06 by 0.30 eV). The scale of Mo is set in a metallic crystal, and carries over to other materials less well. On such scales r²SCAN's binding energies of gases were off from measurements by -0.1 to +0.1 eV for Sn, -1.2 to -0.3 eV for Ti, -1.1 to -0.3 eV for Cr, +0.3 to +0.4 eV for Fe and +0.2 to +0.9 eV for Co (at most 0.3%), and no other element was tested. A distance between such a line and another element's has that error too, and shifts between like compounds should be surer. On the molecules by which we chose the PAW files, r²SCAN's shifts differed on average from those of all-electron PySCF, whose whole core relaxes, by 0.17 eV for Mo (3%; 4 molecules; 0.04 eV in the final-state part alone), 0.03 eV for O (2%; 8 molecules; 0.05 eV in the final-state part alone), 0.09 eV for Cl (3%; 7 molecules; 0.03 eV in the final-state part alone), 0.18 eV for Si (7%; 6 molecules; 0.11 eV in the final-state part alone) and 0.08 eV for Br (3%; 4 molecules; 0.01 eV in the final-state part alone). In tests on a few insulators and semiconductors, a line moved by 0.03 eV on average and 0.16 at most with the holes twice as far apart, at the same coverage (21 holes, in PBEsol); by 0.03 eV on average and 0.10 at most with a thicker slab (9 holes, in PBEsol); by 0.01 eV on average and 0.08 at most with a finer k-mesh (15 holes, in PBEsol); by 0.03 eV on average and 0.13 at most with a cutoff of 600 eV and exact projectors (9 holes, in r²SCAN). No shift of a surface species from a free molecule was checked against measurements, and such a one also has the error of the face's vacuum level. The lines are for this coverage, and include the field of the species in the other cells. In three PBEsol tests outside metals, a quarter of the coverage moved a line by 0.14 to 0.37 eV, or 14 to 27% of the species' change to the vacuum level. A line also depends on its structure: bonds 0.02 Å shorter moved one molecule's Hf 4f by 0.22 eV.", "substrate": {"about": "Its own lines are of a hole on one atom near the clean slab's middle, which is only 6 Å under its outermost atoms, moved by their initial-state shifts to the mean of that element's atoms there.", "binding_energy_eV": {"Si 2p3/2": {"r²SCAN": 104.68, "HSE06": 104.81, "PBEsol": 104.76}}, "standard_deviation_of_those_atoms'_levels_in_r²SCAN_eV": {"Si": 0.15}, "electronic_permittivity_in_the_slab's_middle_in_r²SCAN": 11.9, "change_of_the_vacuum_level_from_the_clean_face's_in_r²SCAN_eV": 0.09}, "lines": [{"line": "Mo 3d5/2", "atom": "Mo1", "which_is": "Mo in Cl2MoO2, bonded to 2 O and 2 Cl, and to Br of the surface", "atoms_like_it_with_itself": 1, "bond_lengths_ang": {"O": [1.65, 1.87], "Cl": [2.3, 2.37], "surface Br": [2.41]}, "height_over_the_clean_face's_outermost_heavy_atom_ang": 0.9, "doubt": "Its energy was slow to settle, probably as electrons drifted into a level that the hole pulls down. So every functional's value may include some or all of that transfer, and a measured line may be split, or lie higher. The functionals differ by over 1 eV, which is far more than usual.", "binding_energy_eV": {"r²SCAN": 236.63, "HSE06": 237.45, "PBEsol": 236.19}, "shifts": [{"from": "free MoO2Cl2's Mo bonded to 2 O and 2 Cl", "eV": {"r²SCAN": -2.98, "HSE06": -2.83, "PBEsol": -2.95}, "initial-state_part_in_r²SCAN_eV": 0.55, "final-state_part_in_r²SCAN_eV": -3.53}], "in_r²SCAN": {"bader_charge_without_and_with_the_hole_e": [2.37, 1.95], "species'_gain_of_bader_electrons_with_the_hole": 0.97, "correction_for_the_hole's_images_already_included_eV": 2.61}}, {"line": "O 1s", "atom": "O2", "which_is": "O in Cl2MoO2, bonded to Mo, and to Si of the surface", "atoms_like_it_with_itself": 1, "bond_lengths_ang": {"Mo": [1.87], "surface Si": [1.65]}, "height_over_the_clean_face's_outermost_heavy_atom_ang": -0.5, "doubt": "Its energy was slow to settle, probably as electrons drifted into a level that the hole pulls down. So every functional's value may include some or all of that transfer, and a measured line may be split, or lie higher. ", "binding_energy_eV": {"r²SCAN": 536.28, "HSE06": 536.38, "PBEsol": 536.29}, "shifts": [{"from": "free MoO2Cl2's O bonded to Mo", "eV": {"r²SCAN": -2.12, "HSE06": -2.06, "PBEsol": -2.17}, "initial-state_part_in_r²SCAN_eV": -0.09, "final-state_part_in_r²SCAN_eV": -2.03}], "in_r²SCAN": {"bader_charge_without_and_with_the_hole_e": [-1.29, -0.84], "species'_gain_of_bader_electrons_with_the_hole": 0.48, "correction_for_the_hole's_images_already_included_eV": 2.71}}, {"line": "Cl 2p3/2", "atom": "Cl3", "which_is": "Cl in Cl2MoO2, bonded to Mo", "atoms_like_it_with_itself": 2, "bond_lengths_ang": {"Mo": [2.3]}, "height_over_the_clean_face's_outermost_heavy_atom_ang": 2.2, "doubt": "Its energy was slow to settle, probably as electrons drifted into a level that the hole pulls down. So every functional's value may include some or all of that transfer, and a measured line may be split, or lie higher. ", "binding_energy_eV": {"r²SCAN": 203.46, "HSE06": 203.64, "PBEsol": 203.46}, "shifts": [{"from": "free MoO2Cl2's Cl bonded to Mo", "eV": {"r²SCAN": -3.08, "HSE06": -2.95, "PBEsol": -3.11}, "initial-state_part_in_r²SCAN_eV": -0.74, "final-state_part_in_r²SCAN_eV": -2.34}], "in_r²SCAN": {"bader_charge_without_and_with_the_hole_e": [-0.47, 0.08], "species'_gain_of_bader_electrons_with_the_hole": 0.5, "range_of_the_like_atoms'_initial-state_shifts_from_this_one_eV": [0.0, 0.12], "correction_for_the_hole's_images_already_included_eV": 2.93}}, {"line": "O 1s", "atom": "O4", "which_is": "O in Cl2MoO2, bonded to Mo", "atoms_like_it_with_itself": 1, "bond_lengths_ang": {"Mo": [1.65]}, "height_over_the_clean_face's_outermost_heavy_atom_ang": 1.3, "doubt": "Its energy was slow to settle, probably as electrons drifted into a level that the hole pulls down. So every functional's value may include some or all of that transfer, and a measured line may be split, or lie higher. ", "binding_energy_eV": {"r²SCAN": 536.51, "HSE06": 536.74, "PBEsol": 536.48}, "shifts": [{"from": "free MoO2Cl2's O bonded to Mo", "eV": {"r²SCAN": -1.88, "HSE06": -1.7, "PBEsol": -1.99}, "initial-state_part_in_r²SCAN_eV": 0.64, "final-state_part_in_r²SCAN_eV": -2.52}], "in_r²SCAN": {"bader_charge_without_and_with_the_hole_e": [-0.68, -0.49], "species'_gain_of_bader_electrons_with_the_hole": 0.63, "correction_for_the_hole's_images_already_included_eV": 2.8}}, {"line": "Si 2p3/2", "atom": "Si5", "which_is": "surface Si bonded to 3 Si, and to O of the species", "atoms_like_it_with_itself": 1, "bond_lengths_ang": {"Si": [2.36, 2.36, 2.39], "species O": [1.65]}, "height_over_the_clean_face's_outermost_heavy_atom_ang": -2.1, "binding_energy_eV": {"r²SCAN": 105.48, "HSE06": 105.63, "PBEsol": 105.45}, "shifts": [{"from": "the substrate's own line", "eV": {"r²SCAN": 0.79, "HSE06": 0.81, "PBEsol": 0.7}, "initial-state_part_in_r²SCAN_eV": 0.55, "final-state_part_in_r²SCAN_eV": 0.24}], "in_r²SCAN": {"bader_charge_without_and_with_the_hole_e": [0.8, -0.22], "correction_for_the_hole's_images_already_included_eV": 2.64}}, {"line": "Br 3d5/2", "atom": "Br6", "which_is": "surface Br bonded to Mo of the species", "atoms_like_it_with_itself": 1, "bond_lengths_ang": {"species Mo": [2.41]}, "height_over_the_clean_face's_outermost_heavy_atom_ang": 2.5, "doubt": "Its energy was slow to settle, probably as electrons drifted into a level that the hole pulls down. So every functional's value may include some or all of that transfer, and a measured line may be split, or lie higher. ", "binding_energy_eV": {"r²SCAN": 74.17, "HSE06": 74.35, "PBEsol": 74.14}, "in_r²SCAN": {"bader_charge_without_and_with_the_hole_e": [-0.35, 0.16], "correction_for_the_hole's_images_already_included_eV": 2.96}}], "agreement_of_the_functionals": {"shifts_whose_sign_they_agree_on": 5, "shifts_whose_sign_they_disagree_on": 0, "their_mean_span": "0.16 eV, or 8% of the shifts' mean size"}, "clean_face's_top_atoms'_binding_energies_in_r²SCAN_eV": ["Br bonded to Si, 0.0 Å deep: 74.41", "Si bonded to Br and 3 Si, 2.1 Å deep: 105.45", "Si bonded to 4 Si, 3.3 Å deep: 104.61"], "structure": {"about": "In Å, with z along the outward normal. The atoms with lines are numbered, and the rest of the species and the slab's nearest atoms follow.", "cell_ang": [[10.872, 0.0, 0.0], [0.0, 10.872, 0.0], [0.0, 0.0, 24.0]], "atoms": ["Mo1 0.00 0.00 0.00", "O2 -0.43 1.16 -1.41", "Cl3 -0.08 -1.93 1.25", "O4 1.52 0.52 0.39", "Si5 -0.66 1.38 -3.03", "Br6 -1.50 1.09 1.54", "Cl 0.23 -1.48 -1.83", "Si 1.19 2.22 -4.23", "Si -1.52 -0.48 -4.19", "Si -2.35 3.07 -3.06", "Si 1.37 -3.33 -4.15", "Br 3.24 -2.15 -0.76", "Br -2.78 3.47 -0.92", "Br 2.54 -7.44 -0.92", "Si 3.26 -2.50 -2.96", "Br -3.03 -1.83 -0.84", "Br -0.13 -4.76 -0.89", "Si -0.10 3.51 -5.71", "Si -2.81 0.79 -5.71"]}, "run_times": ["the ground state of a slab in VASP, in PBEsol and then r²SCAN, with its answer to a field (85 atoms): 644 s on 16 vCPUs (AMD EPYC).", "the ground state of a slab in VASP, in PBEsol and then r²SCAN and then HSE06 (85 atoms): 606 s on 16 vCPUs (Intel Xeon).", "a core hole of a slab in VASP, in PBEsol and then r²SCAN, 6 runs (85 atoms): 340 to 474 s each on 16 vCPUs (AMD EPYC, Intel Xeon).", "a core hole of a slab in VASP, in PBEsol and then r²SCAN and then HSE06, 6 runs (85 atoms): 493 to 619 s each on 16 vCPUs (AMD EPYC, Intel Xeon).", "a core hole of a slab in VASP, in r²SCAN, 2 runs (85 atoms): 349 to 667 s each on 16 vCPUs (AMD EPYC, Intel Xeon).", "a core hole of a slab in VASP, in r²SCAN and then HSE06, 2 runs (85 atoms): 704 to 799 s each on 16 vCPUs (Intel Xeon)."]}